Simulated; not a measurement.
{"formula": "Ta3Nb4", "space_group": "I4/mmm", "property": "electric field gradients and quadrupole couplings", "method": {"name": "r²SCAN", "program": "dft", "known_error": "In our tests on 74 crystals, 83 quadrupole couplings of various elements lay typically 10% from the measured ones, and within 25% four times in five, though small ones can be far off."}, "notes": ["Spin–orbit coupling is left out, which can move the gradients at and beside Ta. In our tests it moved some heavy elements' by next to nothing, and Bi's in Bi₂Se₃ by over half."], "caution": "Some of these results are doubtful; see the notes after them.", "structure": {"cell": {"a": 3.302, "c": 23.139}, "sites": [["Ta", "2a", 0, 0, 0], ["Ta", "4e", 0, 0, 0.1428], ["Nb", "4e", 0, 0, 0.2853], ["Nb", "4e", 0, 0, 0.4286]], "relaxed_in": "r²SCAN", "starting_structure": "a guess, made by putting other elements into another crystal's structure, and relaxing or resizing it with learned potentials"}, "values": {"sites": null}, "ground_state": {"method": "r²SCAN", "program": "dft", "energy_above_hull_meV_per_atom": 8, "magnetic_order": "none"}, "notes_on_the_results": {"notes": ["The gradients are for atoms at rest. Vzz is the tensor's principal value of largest size, in 10²¹ V/m², and η its asymmetry. C_Q is the size of eQVzz/h, for ⁹³Nb, which has spin 9/2 and Q = −320 mb (Stone, IAEA, INDC(NDS)-0833, 2021). A site's number counts its element's sites in the structure's order. None is given as a value, since a gradient at Nb didn't settle.", "At Nb1, Vzz = −0.68 along c and η = 0, so ⁹³Nb has C_Q = 5.26 MHz and its highest NQR line at 0.876 MHz.", "The gradient at Nb2 didn't settle, since its Vzz of about +0.11 changes by 0.08 on a coarser mesh of k-points.", "By Löwdin's projections, Nb1's d orbitals hold 4.40 electrons, and dxy + dx²−y² − (dxz + dyz)/2 − dz² is +0.01, with z along the axis of Vzz. These counts move charge from anions to cations, so they compare only between sites with like neighbours, and to about 0.03 electron. A positive imbalance makes Vzz more positive, but uneven p orbitals, which aren't counted, often outweigh it.", "Vzz at other sites: Ta1 −0.01, Ta2 +1.30. Vzz at Ta1 is unsure, since it changes much with the k-points.", "At another element's site that isn't called unsure, a coarser mesh of k-points may change the gradient by up to a quarter, or by 0.04 × 10²¹ V/m² where it is small."]}, "run_times": {"this_property": ["r²SCAN single point with electric field gradients (7 atoms, 3,125 k-points): 10 s on 16 vCPUs (AMD EPYC).", "r²SCAN single point with electric field gradients (7 atoms, 1,600 k-points): 15 s on 4 vCPUs (AMD EPYC).", "r²SCAN single point (7 atoms, 675 k-points): 12 s on 4 vCPUs (AMD EPYC).", "Together these used 4.5 vCPU-minutes."]}}